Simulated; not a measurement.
{"formula": "BiTaO4", "space_group": "Pnna", "property": "core-level binding energy in X-ray photoemission", "of": {"line": "Bi 4f7/2"}, "method": {"name": "HSE06 without the valence electrons' spin–orbit coupling, with a core electron taken out of one atom in a supercell of 96 atoms, and the valence electrons relaxed (ΔSCF)", "program": "dft", "known_error": "In our tests without moments, this calculation in HSE06 put 15 measured lines of elements past Ti too low by 0.4 to 2.8 eV, so only differences between one element's crystals should be set against measurements."}, "notes": ["The hole leaves the supercell charged. The DFT code adds 0.35 eV for its periodic images, with the electrons' permittivity of 5.2 to 5.5 that it gives in r²SCAN.", "Counted from the valence band's top, an energy tells as much of that top as of the atom's charge, and a spectrum that is counted from the Fermi level would lie higher.", "The energies are the calculation's own, with no measured line to set their scale. In the supercell, the DFT code's search for a lower state of the electrons was off. Satellites, vibrations and surfaces are left out.", "The remaining notes are on the crystal's structure and ground state.", "With spin–orbit coupling a gap in r²SCAN is usually too narrow, so it needn't be nearer the real one than the gap without."], "structure": {"cell": {"a": 5.66, "b": 11.801, "c": 4.985}, "sites": [["Bi", "4c", 0.25, 0, 0.2209], ["Ta", "4d", 0.6361, 0.25, 0.25], ["O", "8e", 0.0849, 0.0977, 0.9123], ["O", "8e", 0.1435, 0.6959, 0.0058]], "relaxed_in": "r²SCAN", "starting_structure": "a measured one from the Crystallography Open Database"}, "values": {"binding_energy_from_the_valence_band_top_eV": 155.24, "counted_from": "the valence band's top"}, "ground_state": {"method": "r²SCAN", "program": "dft", "energy_above_hull_meV_per_atom": 0, "magnetic_order": "none"}, "notes_on_the_results": {"notes": ["The same calculation in plain r²SCAN gives 157.11 eV. Part of that difference is the core's own, and alike in all of the element's crystals.", "The remaining notes are on the crystal's structure and ground state.", "Without spin–orbit coupling, a wide gap in r²SCAN of an oxide of Bi is typically within about 10% of the measured edge of absorption."]}, "run_times": {"this_property": ["HSE06 single point (24 atoms, 16 k-points): 17 s on 16 vCPUs (AMD EPYC).", "r²SCAN DFPT permittivity and Born charges with their ground state (24 atoms, 24 k-points, 24-point k-mesh for the density and further k-points of its own for the field's response): 31 s on 16 vCPUs (AMD EPYC).", "pydefect, image-charge correction: 1 s on 4 vCPUs (Intel Xeon).", "HSE06 ΔSCF core-level binding energy from a ground state and a spin-polarised core-hole run (96 atoms, 4 k-points): 46 min on 32 vCPUs (AMD EPYC).", "r²SCAN single point (24 atoms, 16 k-points): 19 s on 4 vCPUs (Intel Xeon).", "r²SCAN ΔSCF core-level binding energy from a ground state and a spin-polarised core-hole run (96 atoms, 4 k-points): 80 s on 16 vCPUs (AMD EPYC).", "Together these used 25 vCPU-hours."]}}